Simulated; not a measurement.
{"formula": "MgAu2In", "space_group": "P2/m", "property": "optical response and colour of a metal", "method": {"name": "r²SCAN", "program": "dft", "known_error": "In our tests on 21 metals, its reflectance near 633 nm missed the measured one by 4 percentage points in the median, but by 19 to 28 in copper, TiN and AuAl₂, and in an earlier test by 38 in VN."}, "notes": ["The spectrum is that of independent particles, without local fields or spin–orbit coupling. The free electrons' damping isn't calculated, but taken as 0.1 eV. The transitions between bands are smeared by 0.1 eV, and their lifetimes, which would smooth peaks and dips, are left out.", "A reflectance is a flat surface's at normal incidence, and the colour is that of its mirror reflection in daylight. They and ε are means over polarisations. The film is free-standing and has that mean ε, and the sunlight is AM1.5G. The sphere is far smaller than the wavelength, and a value for a range is a mean over photon energy.", "r²SCAN puts the filled d bands of Au too high, so any transitions from them begin too low, in a true metal by some tenths of an eV.", "The lowest plasmon is taken as the first energy at which ε₁ rises through zero with an ε₂ under 2, or under 5 if that zero is sharp. The strongest peak of energy loss can lie far higher. Over 8 eV ε₁ often grazes zero, so the plasmon can be many eV wide, and another zero could have counted. Its energy hasn't been tested against measurement."], "caution": "The crystal's structure or ground state is in some doubt; see the notes after the results.", "values": {"unscreened_plasma_energy_of_free_electrons_eV": 7.77, "least_unscreened_plasma_energy_over_polarisations_eV": 7.21, "polarisation_of_plasmon_and_onset": "in the direction in which the crystal conducts best", "lowest_plasmon_eV": 9.71, "interband_onset_eV": null, "reflectance_percent": {"450 nm": 84, "550 nm": 83, "633 nm": 83, "650 nm": 82}, "permittivity_at_633_nm": {"ε1": -31, "ε2": 23}, "interband_ε2": {"0.5 eV": 48, "0.75 eV": 50, "1 eV": 59, "1.25 eV": 39, "1.5 eV": 38, "2 eV": 20, "3 eV": 4.7, "5 eV": 3.1}, "plasmonic_quality_−ε1/ε2_at_633_nm": 1.4, "colour_CIELAB": {"L*": 93, "a*": 0, "b*": 0, "C*": 0}, "sunlight_absorbed_by_an_opaque_piece_percent": 18, "daylight_through_a_10_nm_film_percent": 18, "width_of_hyperbolic_range_eV": 0.0, "absorption_of_a_small_sphere_in_water_um2_per_um3": {"400 to 700 nm": 8.1, "700 to 1350 nm": 2.1}, "mean_interband_ε2_from_800_to_2500_nm": 47}, "structure": {"cell": {"a": 3.414, "b": 3.415, "c": 6.465, "beta": 90.46}, "sites": [["Mg", "1a", 0, 0, 0], ["Au", "2n", 0.4946, 0.5, 0.7718], ["In", "1c", 0, 0, 0.5]], "relaxed_in": "r²SCAN", "starting_structure": "a calculated one from the Alexandria database"}, "ground_state": {"method": "r²SCAN", "program": "dft", "energy_above_hull_meV_per_atom": 51, "magnetic_order": "none"}, "notes_on_the_results": {"notes": ["The free electrons' plasma energy is 7.77 eV (8.0 nearly perpendicular to the bc plane, 8.0 along b and 7.2 at 7° from c). The plasmon is given for light polarised in the direction in which the crystal conducts best. With the transitions between bands, the lowest plasmon lies at 9.71 eV, where that polarisation's ε₁ rises through zero and ε₂, with the free electrons' part, is 1.9.", "Up to 8 eV, the mean ε₂ of the transitions between bands has local peaks of 63 at 0.9 eV and 3.4 at 5.8 eV. For light polarised in the direction in which the crystal conducts best, the ε₂ of the transitions between bands is already over 1 at 0.3 eV, the lowest energy that is looked at, so no onset is given. A clear window, in which it stays under 1 just above the plasmon, is looked for only where the plasmon lies under 5 eV.", "Between 0.5 and 5 eV, a small sphere of it in water absorbs with its most prominent peak at 4.48 eV, where its cross-section for each volume is 164 μm² per μm³ and ε is −3.0 + 2.7i for the polarisation that absorbs most. The sphere's plasmon needs ε₁ near −3.5 and a small ε₂.", "The remaining notes are on the crystal's structure and ground state.", "The crystal's structure is within 0.1 Å of space group P4/mmm.", "Another structure of this formula, one built by analogy with a form of MgAu₂Ga, in space group P6_3/mmc, lies 21 meV per atom below the crystal."]}, "run_times": {"this_property": ["r²SCAN single point with independent-particle optics (4 atoms, 800 k-points, 400-point k-mesh for the optics, 55 bands, k·p interpolation between the k-points): 55 s on 4 vCPUs (AMD EPYC)."]}}